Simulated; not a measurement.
{"material": "amorphous Si₆₇Al₂₈Sr₅ oxynitride with 56% N", "family": "silicate glasses and oxynitrides", "design": {"base": "Si", "second": "Al", "second_percent": 28, "third": "Sr", "third_percent": 5, "fourth": null, "fourth_percent": 0, "nitrogen": 56}, "nominal_atomic_percent": {"Al": 11.6, "N": 32.8, "O": 25.77, "Si": 27.75, "Sr": 2.07}, "method": "One cell of this glass, which learned potentials quenched from the melt and DFT then relaxed. One cell's values scatter about the glass's. Springs kept the hot anions from pairing. So fast a quench leaves more disorder than a real glass has, and the composition may really crystallise or unmix. VASP then calculated the cells in r²SCAN+rVV10 at one k-point, without spin. A cell counts as relaxed if no force is over 0.15 eV/Å. A learned potential proposes how the ions follow a strain or a field, and directions in which it slides are pinned. That can leave one cell's modulus a fifth too high. The moduli are Voigt's averages, an upper bound. Neighbours are counted within 1.32 times the cation's usual distance to its three nearest anions, and their means are over the cations. The mean bond length averages each kind of bond's median. The formation energy is from the elements' crystals and molecules, whose runs had their own cutoff and k-meshes, with no correction. The electrons' responses are plain r²SCAN's. The spectrum is of independent electrons on a finer mesh, with the empty bands raised by HSE06's shift. Tauc's line is fitted where α is 30,000 to 200,000 per cm, and no gap is given where it ends well below the cells' lowest transitions. The index is at 633 nm, from ε∞ in a finite field, with that spectrum's dispersion.", "check_against_measurements": {"summary": "Against measurements on dense films and bulk glasses of oxides and oxynitrides, this method's mean error, and its root-mean-square error in a change, were: density 1% low and 5% (45 cases); Young's modulus 18% low and 21% (29 cases); index 1% high and 3% (34 cases); dielectric constant κ 3% low and 37% (76 cases); Tauc gap 13% low and 23% (31 cases, and 1 with no value). Over amorphous materials of all sorts, they were 1% high and 2% for 50 bond lengths, and 1% high and 13% for 53 coordination numbers. No formation energy or thermal conductivity was compared.", "properties": {"density": {"bar": "met", "least_change_taken_as_resolved": "12%"}, "Young's modulus": {"bar": "missed, with an error in a change of 21% (23% among films), against a bar of 11% and 64% for predicting no change", "least_change_taken_as_resolved": "26%"}, "refractive index": {"bar": "missed, with an error in a change of 4.1% among films, against a bar of 3.5% and 19% for predicting no change", "least_change_taken_as_resolved": "7%"}, "dielectric constant κ": {"bar": "missed, with an error in a change of 37% (45% among films), against a bar of 15% and 90% for predicting no change", "least_change_taken_as_resolved": "57%"}, "Tauc gap": {"bar": "missed, with an error in a change of 23%, against a bar of 9% and 39% for predicting no change", "least_change_taken_as_resolved": "26%"}, "mean bond length": {"bar": "missed, with an error in a change of 2.7% among films, against a bar of 2% and 22% for predicting no change", "least_change_taken_as_resolved": "4%"}, "mean coordination number": {"bar": "missed, with an error in a change of 13% (15% among films), against a bar of 10% and 69% for predicting no change", "least_change_taken_as_resolved": "17%"}}}, "atoms_in_the_cell": {"Al": 12, "N": 34, "O": 26, "Si": 28, "Sr": 3}, "density_g_per_cm3": 3.289, "youngs_modulus_gpa": 186.973, "mean_coordination": 4.442, "mean_bond_length_angstrom": 1.881, "formation_energy_ev_per_atom": -1.931, "static_dielectric_constant": 9.31, "refractive_index": 1.9, "tauc_gap_ev": 5.099, "bulk_modulus_gpa": 133.502, "shear_modulus_gpa": 73.81, "electronic_dielectric_constant": 3.524, "hse06_gap_between_levels_at_gamma_ev": 4.355, "failures": [], "structure_from_the_learned_potential": {"cubic_cell_side_angstrom": 10.468, "positions_angstrom": {"Al": [[8.61, 4.38, 1.133], [5.647, 9.842, 3.953], [7.356, 5.364, 9.391], [2.0, 9.869, 7.631], [3.221, 0.936, 5.087], [3.213, 5.407, 0.474], [6.35, 8.497, 9.514], [2.593, 8.793, 5.064], [4.584, 6.361, 8.321], [9.393, 0.282, 8.64], [6.694, 4.499, 6.711], [10.328, 1.734, 1.158]], "N": [[4.272, 3.839, 0.491], [5.556, 8.778, 5.38], [3.35, 9.976, 6.365], [0.71, 3.93, 7.61], [9.579, 5.014, 10.005], [4.69, 9.358, 2.479], [4.819, 9.591, 10.178], [1.963, 2.213, 5.439], [0.011, 9.644, 2.074], [1.11, 4.336, 3.675], [9.914, 10.318, 4.8], [8.322, 5.214, 5.599], [7.842, 1.892, 3.746], [9.539, 9.146, 7.737], [1.842, 5.421, 9.694], [9.957, 2.551, 5.468], [4.211, 6.875, 10.14], [5.509, 5.984, 6.132], [6.171, 2.961, 5.78], [5.716, 4.776, 8.562], [3.596, 1.074, 1.186], [0.669, 1.061, 7.799], [2.359, 10.142, 3.694], [9.783, 6.394, 7.707], [8.673, 2.545, 1.208], [5.817, 2.272, 2.471], [0.135, 0.144, 10.15], [5.432, 1.823, 9.514], [3.094, 5.732, 7.311], [0.494, 1.664, 2.938], [2.359, 9.01, 0.88], [9.033, 5.385, 2.736], [6.497, 4.569, 3.538], [10.379, 7.752, 10.191]], "O": [[3.211, 7.192, 5.081], [2.8, 0.746, 9.121], [1.175, 8.83, 6.21], [7.778, 0.763, 6.066], [7.051, 9.816, 2.912], [2.508, 8.631, 8.752], [6.78, 8.286, 0.845], [1.008, 2.506, 10.45], [7.103, 5.065, 0.592], [6.945, 0.577, 0.851], [7.739, 7.224, 9.179], [0.827, 5.841, 1.454], [7.318, 9.93, 9.13], [5.093, 0.868, 4.811], [3.34, 2.98, 2.956], [3.348, 3.369, 8.514], [3.245, 5.562, 2.282], [5.628, 0.36, 7.266], [7.433, 7.519, 6.709], [0.617, 6.998, 3.697], [9.48, 7.731, 5.404], [3.486, 4.679, 4.815], [8.294, 1.655, 8.96], [5.197, 8.201, 7.966], [8.14, 4.338, 8.027], [7.084, 7.008, 4.056]], "Si": [[0.436, 6.043, 10.389], [3.19, 10.025, 2.053], [8.725, 6.629, 6.365], [9.731, 4.714, 8.323], [7.831, 5.392, 3.983], [1.252, 1.283, 9.451], [8.885, 1.305, 4.951], [10.017, 9.126, 6.07], [6.34, 7.32, 5.519], [6.974, 0.992, 9.602], [2.821, 4.453, 3.371], [6.223, 1.318, 6.09], [4.922, 9.403, 6.822], [4.804, 3.492, 9.361], [3.881, 5.875, 5.804], [0.736, 2.395, 6.674], [6.447, 2.992, 3.99], [4.314, 2.585, 1.697], [0.631, 9.184, 0.581], [6.102, 9.604, 1.503], [0.754, 2.726, 4.225], [4.181, 0.706, 10.074], [0.242, 5.662, 2.941], [0.569, 0.019, 3.384], [2.251, 4.583, 8.294], [7.429, 1.795, 2.064], [3.442, 8.429, 10.084], [9.35, 7.739, 8.761]], "Sr": [[8.838, 8.133, 2.768], [1.029, 6.04, 5.804], [5.605, 6.297, 1.972]]}}, "structure_relaxed_by_dft": {"cubic_cell_side_angstrom": 10.458, "positions_angstrom": {"Al": [[8.594, 4.366, 1.148], [5.664, 9.836, 3.936], [7.364, 5.359, 9.393], [2.002, 9.859, 7.608], [3.225, 0.94, 5.065], [3.185, 5.406, 0.488], [6.385, 8.505, 9.481], [2.582, 8.788, 5.045], [4.591, 6.362, 8.324], [9.352, 0.261, 8.641], [6.694, 4.494, 6.709], [10.31, 1.733, 1.141]], "N": [[4.255, 3.843, 0.499], [5.585, 8.789, 5.384], [3.351, 9.968, 6.344], [0.712, 3.92, 7.598], [9.548, 5.011, 9.997], [4.681, 9.345, 2.478], [4.842, 9.592, 10.189], [1.957, 2.203, 5.428], [0.022, 9.586, 2.092], [1.104, 4.325, 3.672], [9.899, 10.308, 4.8], [8.311, 5.202, 5.593], [7.824, 1.876, 3.749], [9.542, 9.128, 7.725], [1.824, 5.401, 9.69], [9.94, 2.541, 5.468], [4.186, 6.864, 10.143], [5.512, 5.984, 6.136], [6.159, 2.957, 5.781], [5.714, 4.783, 8.565], [3.593, 1.079, 1.19], [0.679, 1.046, 7.787], [2.351, 10.145, 3.69], [9.783, 6.38, 7.7], [8.645, 2.529, 1.198], [5.808, 2.268, 2.469], [0.127, 0.149, 10.16], [5.434, 1.838, 9.511], [3.094, 5.734, 7.317], [0.474, 1.656, 2.923], [2.363, 9.009, 0.875], [9.026, 5.381, 2.739], [6.481, 4.565, 3.54], [10.367, 7.742, 10.189]], "O": [[3.224, 7.198, 5.087], [2.804, 0.744, 9.113], [1.176, 8.818, 6.194], [7.764, 0.754, 6.069], [7.051, 9.812, 2.873], [2.52, 8.633, 8.735], [6.769, 8.272, 0.823], [1.006, 2.508, 10.43], [7.094, 5.056, 0.601], [6.93, 0.575, 0.836], [7.745, 7.219, 9.176], [0.823, 5.834, 1.454], [7.362, 9.944, 9.116], [5.091, 0.868, 4.802], [3.34, 2.977, 2.971], [3.351, 3.374, 8.511], [3.237, 5.559, 2.292], [5.611, 0.373, 7.279], [7.442, 7.51, 6.708], [0.647, 6.991, 3.7], [9.482, 7.709, 5.388], [3.462, 4.683, 4.833], [8.299, 1.682, 8.935], [5.204, 8.202, 7.97], [8.124, 4.339, 8.013], [7.083, 7.005, 4.048]], "Si": [[0.425, 6.033, 10.38], [3.182, 10.018, 2.059], [8.728, 6.614, 6.352], [9.72, 4.702, 8.313], [7.819, 5.384, 3.981], [1.246, 1.277, 9.436], [8.871, 1.298, 4.953], [10.006, 9.108, 6.056], [6.343, 7.318, 5.517], [6.98, 1.023, 9.591], [2.813, 4.448, 3.384], [6.212, 1.316, 6.092], [4.918, 9.403, 6.815], [4.806, 3.506, 9.362], [3.885, 5.877, 5.814], [0.737, 2.382, 6.665], [6.435, 2.989, 3.994], [4.307, 2.591, 1.7], [0.633, 9.17, 0.59], [6.06, 9.594, 1.461], [0.744, 2.713, 4.217], [4.181, 0.719, 10.069], [0.246, 5.658, 2.946], [0.555, 0.01, 3.378], [2.248, 4.581, 8.285], [7.41, 1.77, 2.067], [3.444, 8.424, 10.077], [9.353, 7.729, 8.749]], "Sr": [[8.788, 8.1, 2.669], [1.037, 6.039, 5.804], [5.59, 6.297, 1.974]]}}, "run_times": ["melt and quench on the learned potential PET-MAD-S 1.6 (with VASP's single points, to correct its pressure), 6 runs (103 to 104 atoms): 7,622 to 8,171 s each on 4 vCPUs (AMD EPYC).", "r²SCAN+rVV10 relaxation in VASP, 6 runs (103 to 104 atoms): 220 to 511 s each on 16 vCPUs (AMD EPYC, Intel Xeon).", "r²SCAN response to a field in VASP, 4 runs (103 to 104 atoms): 486 to 1,069 s each on 16 vCPUs (AMD EPYC, Intel Xeon).", "r²SCAN+rVV10 force constants in VASP, 4 runs (103 to 104 atoms): 587 to 1,025 s each on 16 vCPUs (AMD EPYC, Intel Xeon).", "r²SCAN+rVV10 elastic constants in VASP, 6 runs (103 to 104 atoms): 583 to 1,051 s each on 16 vCPUs (AMD EPYC, Intel Xeon).", "HSE06 levels in VASP, 4 runs (103 to 104 atoms): 94 to 164 s each on 16 vCPUs (AMD EPYC, Intel Xeon).", "r²SCAN optical spectrum in VASP, 4 runs (103 to 104 atoms): 322 to 1,083 s each on 16 vCPUs (AMD EPYC, Intel Xeon)."]}